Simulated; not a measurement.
{"formula": "CaNiCrO(PO4)2", "space_group": "Pnma", "property": "effective masses", "method": {"name": "r²SCAN+U without spin–orbit coupling or phonons, as the bare bands' conductivity masses, averaged over each edge's carriers at 300 K", "program": "The DFT code and BoltzTraP2 26.3.1"}, "notes": ["A carrier's mass is the harmonic mean over directions.", "The distance to the next band is the least at one k-point, among the states within 0.1 eV of the edge.", "A density-of-states mass is that of one band with both spins which would hold as many carriers.", "The moments are held in their order, which a real crystal may have lost at 300 K. Another order, even of nearly the same energy, can halve or double a heavy mass.", "Values are capped at 50 mₑ. A heavier mass is only rough, and the interpolation's noise can make it far too light.", "These masses can depend strongly on the U, and with the same U two codes differed by a quarter in one of our tests. Real carriers in such a crystal may hop as small polarons, which are left out.", "The remaining notes are on the crystal's structure and ground state.", "In our tests on oxides, the gap in r²SCAN with a U missed measured ones by 0.5 eV on average, and was about as often too wide as too narrow.", "r²SCAN+U can choose the wrong magnetic order, or give one to a crystal that really has none."], "caution": "Some of these results are doubtful; see the notes after them.", "structure": {"cell": {"a": 13.992, "b": 6.394, "c": 7.418}, "sites": [["Ca", "4c", 0.2203, 0.25, 0.1281], ["Ni", "4a", 0, 0, 0], ["Cr", "4c", 0.115, 0.25, 0.6565], ["P", "4c", 0.3043, 0.25, 0.6039], ["P", "4c", 0.44, 0.25, 0.1509], ["O", "4c", 0.0139, 0.25, 0.4983], ["O", "4c", 0.0537, 0.25, 0.8538], ["O", "4c", 0.2252, 0.25, 0.4569], ["O", "4c", 0.2407, 0.25, 0.7781], ["O", "4c", 0.4928, 0.25, 0.3311], ["O", "8d", 0.1282, 0.561, 0.6383], ["O", "8d", 0.135, 0.5525, 0.0976]], "relaxed_in": "r²SCAN+U (U = 2.4 eV on Ni and 1 eV on Cr)", "starting_structure": "a calculated one from the Materials Project"}, "values": {"electron_mass_mₑ": 19, "electron_masses_by_direction_mₑ": {"along b": 7.3, "along c": "over 50", "along a": "over 50"}, "electron_density_of_states_mass_mₑ": 9.0, "effective_density_of_conduction_states_at_300_K_per_cm3": 6.8e+20, "conduction_bottom_at": "Γ", "distance_to_the_next_conduction_band_of_its_spin_eV": 0.0, "distance_to_the_conduction_bottom_of_the_other_spin_eV": 1.76, "hole_mass_mₑ": 4.3, "hole_masses_by_direction_mₑ": {"along b": 2.1, "along c": 6.7, "along a": 15}, "hole_density_of_states_mass_mₑ": 3.4, "effective_density_of_valence_states_at_300_K_per_cm3": 1.6e+20, "valence_top_at": "Γ", "distance_to_the_next_valence_band_of_its_spin_eV": 0.0, "distance_to_the_valence_top_of_the_other_spin_eV": 0.38}, "ground_state": {"method": "r²SCAN+U", "program": "dft", "energy_above_hull_meV_per_atom": 6, "magnetic_order": "ferrimagnetic"}, "notes_on_the_results": {"notes": ["Electrons, whose edge lies at Γ: 7.35 mₑ along b, 69 along c and 230 along a, with a harmonic mean of 19.4. Their density-of-states mass, that of one band with both spins which would hold as many carriers as all their valleys do, is 8.99 mₑ. At the edge's own wavevector, the next band of its spin lies 0.01 eV higher. Among the states within 0.1 eV of the edge, that vertical distance falls to zero. The other spin's edge lies about 1.76 eV higher.", "The gap of these bands, 1.10 eV, is well under HSE06's, 2.69, but HSE06 can overstate the gaps of such compounds, so either may be the nearer."], "on_the_method": {"known_error": "We have no test on magnets or on bands as narrow as its electrons' and holes', whose masses depend strongly on the functional and the U, and whose real carriers often hop as small polarons."}}, "run_times": {"this_property": ["r²SCAN+U single point with band energies, 7 runs (56 atoms, 64 k-points, spin-polarised): from 71 s (bands at 24 k-points) to 4.5 min (bands at 160 k-points) on 16 vCPUs (AMD EPYC), summing to 21 min.", "BoltzTraP2, band interpolation and Boltzmann transport (56 atoms, 12 bands, 160 irreducible k-points): 5 s on 4 vCPUs (Intel Xeon).", "Together these used 5.6 vCPU-hours."]}}